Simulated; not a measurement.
{"film": "amorphous InGaZnO₄ (cooled at 270 K/ps)", "defect": "a proton", "series": "Protons in whole cells of amorphous In–Ga–Zn oxides, from film to film", "method": "Plane-wave PAW DFT in our DFT code, at the one k-point (¼, ¼, ¼) and at the film's own fixed lattice. r²SCAN found the structures, with the middle of a smooth cutoff at 330 eV in the searches and then at 540 eV. HSE06, DD-PBE0 and HISS are single points at those structures, at 510 eV. DD-PBE0 has 1/ε∞ = 0.279 of exact exchange, by the film's calculated ε∞, and HISS is a double range-separated hybrid. An even number of electrons was relaxed without spin, and then tested for a lower magnetic state in r²SCAN, but not in the hybrids. \"HSE06, relaxed\" has each structure converged again in HSE06. The search alone was at the k-point (½, ½, ½). A site is named by the metals about its O in the perfect film. The proton was relaxed from three starts on every O, and from more on the lower ones, with no anneal of the film. The hydride was relaxed in holes throughout the cell, and again about the lowest. A minimum or a hop wasn't kept if its atoms that move over 0.5 Å are 20 or more, and form a chain across the cell, and so join their own images. A glass can relax for good when it's disturbed. So at low or limiting minima the defect was undone and the film relaxed, and any gain of over 0.05 eV was added back there, and at each minimum that is nearer to that film than to the first. That test can miss a gain, so a low site may still owe some of its depth to one. It can also find a gain that a form hadn't taken, which puts that form too high. At −1, H was also searched throughout the cell as a hydroxyl beside two electrons that metals trap, mostly by drawing two metals together as the O between them made way. That search was at (¼, ¼, ¼), and passed over any form whose undoing left the glass itself lower. Each such form has its own correction for images. It had no hops, so how fast it arises is unknown. The table's energies are r²SCAN single points at 540 eV on the search's structures. An O's lowest minimum may also be one that the search for hops came upon, and the low sites were searched hardest. The cell's lowest were relaxed again at 540 eV. A linear fit of ours, of the hybrids' energies to interatomic distances, then picked any further minima of charge +1 that a hybrid might put under the lowest, and up to three of those were converged too. One was passed over if it lay in another relaxed film, or if its own or a neighbour's undoing showed a gain in r²SCAN, or by that fit one of over half its depth in a hybrid. No value is the fit's. A formation energy has the Fermi level at the same method's conduction edge, with the atoms at rest, counts O from ½O₂ and H from ½H₂, and has Kumagai and Oba's correction for a charge's images, as the mean over the cell's converged structures at that charge. The level is the Fermi level at which the lowest forms that were found at the two charges tie, wherever they lie in the cell. It's counted from that edge, so one in the gap is negative. Lengths, charges and harmonic wavenumbers are r²SCAN's. In, Ga and Zn count as bonded to O within 2.65, 2.35 and 2.5 Å, and to H within 2.45, 2.2 and 2.25. A bond to O is broken or made if it passes that by 0.15 Å on both sides.", "film's_making": "The film is modelled by 8 cubic, periodic and stoichiometric cells of 168 atoms, with no surface and no hydrogen of their own. A learned potential cooled each from a melt, at 270 K/ps from 1,900 to 700 K, at no pressure. r²SCAN relaxed the cells to zero pressure, though a cube keeps a shear stress of about 1 GPa, and aged them: it put a vacancy (neutral, and +2) or a proton at each O, or a hydride beside each metal atom, relaxed, undid that and relaxed again, and kept any form that was over 0.04 eV lower with no O–O or metal–metal bond. A wider search can still find lower ones. A sputtered or ALD film isn't made so, and its structure may differ.", "known_errors": "In six cells of different compositions, r²SCAN's search for the proton went on with more starts at every O and about 70% more hops, which lowered the lowest site in one, by 0.06 eV. An anneal by a learned potential, of 32 ps at up to 900 K, then led to a deeper site in two, by 0.12 and 0.18 eV (9 and 15% of the long-range barrier), or in all six, by up to 0.5, if changes that span the cell count. None of those cells was of lowered density. Some of a site's depth in a hybrid may be a gain of the film's that r²SCAN lacks. The remaining tests were of defects at single sites in such films. Forms in five compositions were relaxed again in cells eight times as large, in r²SCAN at the lower cutoff and with no new search. Some bare vacancies then gave their electrons to the band, and fell by 0.4 to 1.5 eV (30% of r²SCAN's gap or more), so the small cell can hold forms that a film wouldn't. They were all three neutral ones whose filled level lay within 0.3 eV of the conduction edge, three of 13 from there to 0.7, and seven of nine at +1 within 0.6, but none of 13 deeper forms. With electrons kept at the defect, 39 levels moved by 0.05 eV (root mean square; 4% of that gap), and 81 formation energies by 0.06, but 20 others, in which more than five atoms move over 0.5 Å, by 0.18 (15%). At the same structures, 16 r²SCAN levels differed in VASP by 0.04 eV, and 40 formation energies by 0.07 (root mean squares; 3 and 5% of the gap). From each method's conduction edge, 29 levels lay on average 0.57 eV higher in r²SCAN than in the RPA with G₀W₀'s edge, and 0.40 higher in HSE06 (19 and 14% of G₀W₀'s gap). DD-PBE0's and HISS's differed from the RPA's by 2 and 5% of it (root mean squares), though their gaps are 17% wider. Those tests were made before the hydroxyl was searched at −1. With about twice the starts its energy stayed within 0.05 eV at 17 of 24 sites, fell at six, by up to 0.3 eV (about 25% of r²SCAN's gap), and rose at one, by 0.4. A site then also starts from the whole cell's other minima, which lowered about one in eight, by a median of 0.3 eV and up to 1.2. Others may be missed by as much. In cells eight times as large, 20 forms with two electrons trapped beside one H were relaxed again too. Five of the nine whose filled level lay over r²SCAN's conduction edge or within 0.3 eV of it gave them to the band, but none of 11 deeper ones. With their electrons kept, their levels moved by 0.05 eV (root mean square; 3% of r²SCAN's gap). With the hydroxyl, 13 r²SCAN levels differed in VASP by 0.02 eV (2% of the gap), and 11 lay on average 0.57 eV over the RPA's, HSE06's 0.36 over, DD-PBE0's 0.04 under and HISS's 0.06 over (19, 12, 1 and 2% of G₀W₀'s gap). The correction for images puts its whole charge at the H, which by a model of two point charges lowers its level by about 0.02 eV.", "lab_check": "We found no measured thermodynamic level or formation energy of this defect in an amorphous film, so those and their trends with composition are unchecked. r²SCAN and HSE06 make H a shallow donor in crystalline ZnO, In₂O₃ and β-Ga₂O₃, as H or muonium is observed to be, while DD-PBE0 and HISS put its (+1/−1) level 0.3 eV under β-Ga₂O₃'s conduction edge. In dense amorphous InGaZnO₄ each method makes the lowest H⁺ stabler than the lowest H⁻ up to the conduction edge, in all eight cells, and in HSE06 no neutral atom was stable at any of 58 sites, as measured carriers and muons imply. A hydroxyl beside two trapped electrons, which was searched after that check, is stabler than the cell's lowest H⁺ at the edge in one of them in DD-PBE0 and HISS, and in none in r²SCAN or HSE06. With no bar set, H⁻'s filled level there (at the 50 or so sites where it stood out from the valence band) was on average 27% shallower in HSE06 than a measured state that grows with H but may be OH's, and 3 to 6% deeper in HISS and DD-PBE0. Five of hydrogen's harmonic wavenumbers in crystalline ZnO and In₂O₃ were 5.3% from measured ones in r²SCAN (root mean square, with the stretches' anharmonicity taken out), which just misses our bar of 5%. HSE06's gap of amorphous InGaZnO₄ is 21% under measured ones, and DD-PBE0's and HISS's are 8 to 9% over.", "cell": {"name": "cell 4", "atoms": "In24 Ga24 Zn24 O96", "side_Å": 12.87, "film's_density_g/cm³": 5.75, "defects_per_cm³": "5e+20"}, "table_in_r²SCAN": {"columns": "the O and its metals; and at its lowest minimum, H's distances to that O and to the next in Å, the furthest move of an atom of the film in Å, and the energy. Energies are in eV, over the table's lowest.", "rows": ["72 InZn3 1.002 1.63 1.9 0.59", "73 InGa2 0.974 2.69 0.3 1.76", "74 InGa3 1.010 1.60 0.8 1.00", "75 In2GaZn 0.979 1.89 0.7 0.83", "76 Ga2Zn2 1.004 1.60 0.6 1.11", "77 In2Zn 1.046 1.53 0.3 0.94", "78 Ga2Zn 1.027 1.57 0.4 0.91", "79 InGaZn2 0.969 2.38 0.6 1.67", "80 InGa3 1.019 1.48 0.9 1.41", "81 In2Ga 0.989 1.74 0.4 0.67", "82 GaZn3 0.979 2.01 0.7 1.28", "83 InGa2Zn 0.977 2.12 0.5 1.29", "84 InGa2Zn 0.983 1.84 0.7 1.11", "85 In3Zn 0.970 2.23 1.9 0.76", "86 In2Zn 0.983 1.94 1.7 0.23", "87 In2Ga 1.000 1.68 0.2 0.65", "88 InZn3 0.997 1.64 1.1 0.96", "89 In3Zn 0.991 1.92 1.6 0.42", "90 InGa2 1.012 1.71 0.8 1.23", "91 InGa2Zn 1.028 1.50 1.8 0.82", "92 In2Ga 0.985 2.20 0.6 1.42", "93 InGa2Zn 1.026 1.46 0.5 1.93", "94 InGa3 0.984 1.81 0.6 1.62", "95 In2Zn2 0.990 1.75 1.8 1.05", "96 InGaZn 0.994 1.74 0.3 0.67", "97 In2Zn2 0.986 1.93 0.7 1.49", "98 In2Ga 0.979 2.28 0.3 1.35", "99 InGaZn 0.972 2.40 1.0 0.31", "100 In3Zn 0.989 1.72 0.4 1.68", "101 InGaZn 0.981 2.04 0.2 1.03", "102 Ga3 0.974 1.97 0.4 2.03", "103 In2Zn2 0.974 2.41 1.7 0.69", "104 InGa3 0.987 1.84 0.6 1.18", "105 Ga3 0.975 2.06 0.9 0.88", "106 Ga2Zn 0.977 1.88 1.4 0.33", "107 InGa2 0.983 2.30 1.1 0.84", "108 In2Ga 0.987 1.82 1.4 0.65", "109 In2GaZn 0.974 2.02 0.6 1.02", "110 In3Zn 0.965 2.23 1.3 0.70", "111 In2Zn2 0.991 1.84 1.7 1.15", "112 InZn2 0.983 1.89 2.6 0.34", "113 In2GaZn 0.995 1.75 1.1 0.99", "114 InZn3 0.969 2.62 0.9 0.75", "115 In2Ga 0.974 2.10 0.7 0.89", "116 In2Zn 0.968 2.81 0.7 0.32", "117 InGa2 1.014 1.67 0.4 1.39", "118 In2Zn2 0.996 1.64 1.1 0.69", "119 In3Ga 1.006 1.63 0.9 1.74", "120 InGa3 1.008 1.60 0.6 1.20", "122 In3 0.978 1.89 0.3 1.20", "123 In2Zn2 0.975 1.89 0.6 1.07", "124 Ga2Zn 0.987 2.19 0.2 1.17", "125 InGaZn 0.970 2.42 0.7 0.20", "126 InZn3 1.010 1.66 0.5 0.92", "127 InGa2Zn 0.972 2.19 1.1 1.11", "128 In2Ga 1.007 1.65 0.7 0.81", "129 InGaZn2 0.994 1.74 1.8 0.64", "130 Ga2Zn 0.992 1.82 0.4 1.23", "131 InZn3 1.003 1.71 1.9 0.33", "132 In3Ga 0.992 1.74 1.2 1.07", "133 In2Zn 0.966 2.58 0.8 0.00", "134 Ga2Zn2 0.993 1.77 0.5 1.39", "135 InZn2 0.967 2.66 0.2 0.24", "136 InGaZn2 1.013 1.65 1.3 1.39", "137 Ga2Zn 1.008 1.90 0.6 1.24", "138 In2Ga2 0.975 1.99 0.3 1.65", "139 In3Zn 0.993 1.79 0.7 0.89", "140 In2Zn2 0.971 2.24 1.2 0.43", "141 InGa2 0.978 2.26 0.8 0.57", "142 InGaZn 0.968 2.56 1.8 0.30", "143 InGa2 0.974 2.54 0.3 1.69", "144 InGaZn2 0.991 1.88 0.7 0.36", "145 In2Ga2 1.000 1.63 0.8 1.54", "146 InGaZn 0.972 2.54 1.8 0.87", "147 InGaZn2 0.996 1.76 0.9 1.11", "148 In3Ga 0.981 1.90 0.6 1.32", "149 In3Ga 1.050 1.48 0.6 1.36", "150 In2Zn3 0.974 2.10 0.8 0.85", "151 InGaZn2 0.978 2.23 0.9 0.48", "152 GaZn3 0.999 1.48 0.7 0.64", "153 In2Zn2 0.977 1.98 1.9 0.58", "154 In2GaZn 1.052 1.45 0.8 1.03", "155 In2Ga 0.976 2.35 0.7 0.64", "156 InGa2 0.972 2.30 0.4 1.20", "157 Ga3 0.986 1.82 0.8 1.39", "158 InGa2 0.984 1.83 1.1 0.69", "159 GaZn3 1.016 1.59 1.7 0.80", "160 InGa2 0.990 1.81 0.5 0.87", "161 In2Ga2 1.020 1.57 0.7 0.84", "162 InGaZn 0.978 2.54 0.2 1.29", "163 In2Zn2 1.005 1.58 1.5 0.57", "164 In2Zn2 0.993 1.81 0.8 0.82", "165 In3Zn 0.979 1.89 1.6 0.24", "166 Ga2Zn 1.031 1.64 0.4 1.25", "167 InGaZn2 1.025 1.54 0.8 1.14"], "mean_eV": 0.96, "standard_deviation_eV": 0.43, "mean_by_metals_eV": {"In2Zn": "0.37 at 4 sites", "InGaZn": "0.67 at 7 sites", "InZn3": "0.71 at 5 sites", "In3Zn": "0.78 at 6 sites", "In2Zn2": "0.85 at 10 sites", "In2Ga": "0.89 at 8 sites", "GaZn3": "0.91 at 3 sites", "In2GaZn": "0.97 at 4 sites", "InGaZn2": "0.97 at 7 sites", "Ga2Zn": "1.02 at 6 sites", "InGa2": "1.14 at 9 sites", "InGa2Zn": "1.25 at 5 sites", "InGa3": "1.28 at 5 sites", "In2Ga2": "1.34 at 3 sites", "In3Ga": "1.37 at 4 sites", "Ga3": "1.43 at 3 sites"}}, "O_on_which_no_minimum_was_kept": {"InGa2Zn": 1}, "cell's_gap_eV": {"r²SCAN": 1.23, "HSE06": 2.37, "DD-PBE0": 3.34, "HISS": 3.25, "HSE06, relaxed": 2.43}, "lowest_at_charge_+1": [{"site": "O 133 (In2Zn)", "its_metals_in_the_perfect_film_(and_how_many_O_each_has)": "Zn at 1.87 Å (4 O), In at 2.08 Å (6 O), In at 2.10 Å (6 O)", "hydrogen_is": "a hydroxyl", "hydrogen": [{"nearest_O_Å": 0.965, "next_O_Å": 2.59, "between_those_O_Å": 3.48, "nearest_O's_metals": "Zn at 2.11 Å (5 O), In at 2.20 Å (6 O), In at 2.24 Å (7 O)", "Bader_charge_e": 0.59}], "H's_wavenumbers_cm⁻¹": [3766, 762, 547], "film's_change": {"furthest_move": "O by 0.78 Å", "move_over_0.5_Å": "4 O, 1 Zn and 1 Ga", "bonds_broken": "1 In–O, 2 Ga–O and 2 Zn–O", "bonds_made": "2 In–O and 3 Zn–O"}, "atoms_within_3.5_Å_xyz": "H 0.00 0.00 0.00; O -0.41 0.85 -0.21; O 2.00 -1.65 0.05; O -0.55 -1.75 1.95; O 0.19 -0.88 -2.56; Zn -2.26 1.41 0.64; In -1.15 1.08 -2.31; In 0.56 2.74 0.34; Ga 1.06 -2.37 1.42; Zn 1.49 -2.12 -1.81; O -2.79 0.10 1.94; O 1.87 2.18 1.88; O 2.13 2.45 -1.23", "formation_energy_eV": {"r²SCAN": -1.32, "HSE06": -1.21, "DD-PBE0": -0.84, "HISS": -1.02, "HSE06, relaxed": -1.19}}, {"site": "O 133 (In2Zn)", "its_metals_in_the_perfect_film_(and_how_many_O_each_has)": "Zn at 1.87 Å (4 O), In at 2.08 Å (6 O), In at 2.10 Å (6 O)", "hydrogen_is": "a hydroxyl", "hydrogen": [{"nearest_O_Å": 0.965, "next_O_Å": 2.57, "between_those_O_Å": 3.44, "nearest_O's_metals": "Zn at 2.13 Å (5 O), In at 2.20 Å (6 O), In at 2.23 Å (7 O)", "Bader_charge_e": 0.59}], "H's_wavenumbers_cm⁻¹": [3766, 769, 536], "film's_change": {"furthest_move": "O by 0.82 Å", "move_over_0.5_Å": "3 O, 2 Zn and 1 Ga", "bonds_broken": "2 Ga–O and 2 Zn–O", "bonds_made": "1 In–O and 3 Zn–O"}, "atoms_within_3.5_Å_xyz": "H 0.00 0.00 0.00; O -0.40 0.84 -0.24; O 1.99 -1.63 0.02; O -0.57 -1.74 1.90; Zn -2.28 1.42 0.57; O 0.20 -0.90 -2.63; In -1.11 1.05 -2.35; In 0.55 2.76 0.29; Ga 1.04 -2.37 1.39; Zn 1.49 -2.12 -1.83; O -2.80 0.11 1.88; O 1.87 2.21 1.82; O -1.16 2.85 1.64", "formation_energy_eV": {"r²SCAN": -1.31, "HSE06": -1.18, "DD-PBE0": -0.8, "HISS": -0.93, "HSE06, relaxed": -1.16}}], "lowest_H⁻_at_charge_−1,_from_163_starts": [{"hydrogen_is": "H on metal", "hydrogen": [{"nearest_O_Å": 2.685, "its_metals": "Zn at 1.67 Å (3 O), Zn at 1.68 Å (3 O)", "Bader_charge_e": -0.42}], "H's_wavenumbers_cm⁻¹": [1485, 1112, 644], "film's_change": {"furthest_move": "O by 1.67 Å", "move_over_0.5_Å": "3 O and 2 Zn", "bonds_broken": "2 In–O and 3 Zn–O", "bonds_made": "1 In–O, 1 Ga–O and 2 Zn–O"}, "atoms_within_3.5_Å_xyz": "H 0.00 0.00 0.00; Zn 0.44 -1.35 0.89; Zn -1.26 0.86 0.70; In 0.36 -1.31 -2.15; O 2.29 -0.64 1.25; O 1.45 2.30 0.61; O -2.39 -0.61 1.30; O -1.73 -1.34 -1.81; O 1.11 0.97 -2.46; O 0.57 -2.84 -0.43; O -2.34 1.76 -0.65; Zn -2.12 0.47 -2.32; O -1.08 2.33 2.01; O -0.10 -1.97 2.61; Ga 2.85 1.20 1.13", "formation_energy_eV": {"r²SCAN": 0.5, "HSE06": 0.28, "DD-PBE0": -0.16, "HISS": -0.2, "HSE06, relaxed": 0.24}}, {"hydrogen_is": "H on metal", "hydrogen": [{"nearest_O_Å": 2.693, "its_metals": "Zn at 1.67 Å (3 O), Zn at 1.67 Å (3 O)", "Bader_charge_e": -0.42}], "H's_wavenumbers_cm⁻¹": [1499, 1106, 642], "film's_change": {"furthest_move": "O by 1.66 Å", "move_over_0.5_Å": "3 O and 1 Zn", "bonds_broken": "2 In–O and 2 Zn–O", "bonds_made": "1 In–O, 1 Ga–O and 1 Zn–O"}, "atoms_within_3.5_Å_xyz": "H 0.00 0.00 0.00; Zn 0.46 -1.35 0.88; Zn -1.25 0.87 0.69; In 0.37 -1.31 -2.17; O 2.31 -0.65 1.23; O 1.44 2.28 0.60; O -2.40 -0.59 1.29; O -1.72 -1.33 -1.81; O 1.13 0.93 -2.46; O 0.59 -2.83 -0.44; O -2.34 1.77 -0.66; Zn -2.11 0.47 -2.37; O -0.09 -1.96 2.61; O -1.09 2.34 2.01; Ga 2.85 1.20 1.11", "formation_energy_eV": {"r²SCAN": 0.5, "HSE06": 0.31, "DD-PBE0": -0.12, "HISS": -0.13, "HSE06, relaxed": 0.24}}], "level_(+1/−1)_with_H⁻_alone_at_−1,_from_the_conduction_edge_eV": {"r²SCAN": 0.91, "HSE06": 0.74, "DD-PBE0": 0.34, "HISS": 0.41, "HSE06, relaxed": 0.72}, "methods_agree_on_its_sign": true, "lowest_hydroxyls_beside_two_trapped_electrons_at_charge_−1,_from_388_starts": [{"hydrogen_is": "a hydroxyl", "hydrogen": [{"nearest_O_Å": 1.008, "next_O_Å": 1.6, "between_those_O_Å": 2.6, "nearest_O's_metals": "In at 2.09 Å (5 O), In at 2.15 Å (6 O)", "Bader_charge_e": 0.62}], "trapped_electrons": {"of_the_highest_filled_level": "Zn with 3 O has 20% (and gains 0.43 e), In with 3 O has 20% (and gains 0.68 e)", "closest_of_those_metals": "Zn–In at 2.57 Å, against 3.41 in the perfect film"}, "H's_wavenumbers_cm⁻¹": [2842, 1219, 988], "film's_change": {"furthest_move": "O by 1.90 Å", "move_over_0.5_Å": "7 O, 2 Zn, 2 In and 1 Ga", "bonds_broken": "4 In–O and 4 Zn–O", "bonds_made": "1 In–O and 6 Zn–O"}, "atoms_within_3.5_Å_xyz": "H 0.00 0.00 0.00; O 0.50 -0.82 0.30; O -0.79 1.25 -0.61; Zn -1.44 0.01 -2.03; In -0.54 -2.53 -0.29; In 1.04 -0.45 2.35; Zn 0.80 2.27 -1.10; O 0.06 1.43 2.23; Zn 2.73 -0.04 -0.54; Zn -1.70 1.79 1.37; O 2.67 0.76 1.25; O -1.53 -1.86 -2.00; O 2.32 1.48 -1.88; O -0.12 0.33 -3.39; O 2.59 -1.34 -1.93; Zn 1.70 2.45 1.82", "formation_energy_eV": {"r²SCAN": -0.21, "HSE06": -0.58, "DD-PBE0": -1.05, "HISS": -1.17, "HSE06, relaxed": -0.61}, "notes": ["The film doesn't go back once this form is undone, but in r²SCAN stays 0.88 eV over where it began, which could hide a gain of its own."]}], "that_level_with_the_lower_of_H⁻_and_a_hydroxyl_beside_two_trapped_electrons_eV": {"r²SCAN": 0.56, "HSE06": 0.31, "DD-PBE0": -0.11, "HISS": -0.08, "HSE06, relaxed": 0.29}, "methods_agree_on_that_one's_sign": false, "notes": ["The defect was undone at 73 minima of charge +1, and gains of up to 0.30 eV were added back at 68 of all 402."], "run_times": ["rough r²SCAN relaxations of a search, in our DFT code, 157 runs (168 to 169 atoms): 140 to 2,800 s each on 4 vCPUs (AMD EPYC, Intel Xeon).", "r²SCAN single points at the search's sites, with the search for lower states, in our DFT code, 4 runs (169 atoms): 85 to 199 s each on one H200.", "r²SCAN single points at the search's sites, with the search for lower states, in our DFT code (169 atoms): 11 s on one H100.", "rough r²SCAN relaxations of a search, in our DFT code, 21 runs (169 atoms): 24 to 69 s each on one H200.", "r²SCAN relaxation and single point, in our DFT code, 5 runs (168 to 169 atoms): 12 to 19 s each on one H200.", "single points in HSE06, DD-PBE0, HISS, with the search for lower states, in our DFT code, 17 runs (168 to 169 atoms): 38 to 59 s each on one H200.", "HSE06 relaxation and single point, in our DFT code, 6 runs (168 to 169 atoms): 20 to 43 s each on one H200.", "r²SCAN relaxation and single point, in our DFT code (169 atoms): 16 s on one H100.", "rough r²SCAN relaxations of a search, in our DFT code (168 atoms): 53 s on 8 vCPUs (AMD EPYC).", "single points in r²SCAN, HSE06, DD-PBE0, HISS, with the search for lower states, in our DFT code (168 atoms): 122 s on one H200.", "single points in HSE06, with the search for lower states, in our DFT code (168 atoms): 40 s on one H200.", "single points in HSE06, DD-PBE0, HISS, with the search for lower states, in our DFT code, 6 runs (169 atoms): 42 to 73 s each on one H100.", "the whole cell's rough r²SCAN force constants, by finite differences, in our DFT code, 15 runs (169 atoms): 122 to 178 s each on one H200.", "r²SCAN saddle search and single point, in our DFT code, 12 runs (169 atoms): 13 to 20 s each on one H200.", "HSE06 saddle search and single point, in our DFT code, 12 runs (169 atoms): 27 to 42 s each on one H200.", "the molecule H₂ in each method, in our DFT code (2 atoms): 52 s on one H200.", "r²SCAN saddle search and single point, in our DFT code, 4 runs (169 atoms): 198 to 663 s each on 8 vCPUs (AMD EPYC, Intel Xeon).", "HSE06 saddle search and single point, in our DFT code, 4 runs (169 atoms): 31 to 45 s each on one H100.", "the whole cell's rough r²SCAN force constants, by finite differences, in our DFT code, 4 runs (169 atoms): 131 to 153 s each on one H100.", "r²SCAN force constants by finite differences, in our DFT code, 5 runs (169 atoms): 12 to 28 s each on one H200.", "r²SCAN relaxation and single point, in our DFT code, 2 runs (168 to 169 atoms): 175 to 408 s each on 8 vCPUs (AMD EPYC, Intel Xeon).", "HSE06 relaxation and single point, in our DFT code (169 atoms): 27 s on one H100.", "r²SCAN force constants by finite differences, in our DFT code (169 atoms): 788 s on 8 vCPUs (Intel Xeon)."]}